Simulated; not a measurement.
{"property": "core-level binding energies and their shifts (XPS)", "surface": "bare C54-TiSi₂(001)", "species": "pyridine (pyridine), adsorbed whole. Its N is bonded to 1 Si and 1 Ti of the surface; 1 of its C is bonded to 1 Si of the surface; 1 of its C is bonded to 1 Ti of the surface.", "structure_from": "r²SCAN+rVV10 in our DFT code relaxed it, after a search with a learned potential. It's a structure in which the adsorbate stays whole, but not the lowest.", "series": ["Core levels after adsorption of aromatic rings on bare C54-TiSi₂(001), changing the ring", "Core levels after adsorption of pyridine on bare silicides and aluminides, changing the compound"], "slab": "The slab was cut from the bulk crystal, with 4 atomic layers. The lowest 2 are held at the bulk's places. Here its cell has 32 Ti, 64 Si, 5 C, N and 5 H in all, on 1.57 nm², which makes 0.64 of the added species per nm². This four-layer slab takes a slight (2×1) distortion, which is calculated and not a measured one. The clean face is metastable, as a rearranged form of a slab of 96 atoms lies about 1.1 eV lower in r²SCAN+rVV10.", "definition": "A binding energy is the energy that takes one electron out of that atom's core shell, with the other electrons relaxed and the nuclei held, as in the main line of an X-ray photoelectron spectrum (XPS). It counts from the Fermi level. For a shift from a gas, the clean face's work function is added. A shift is this line less the other, so that a positive one is a higher binding energy. Its initial-state part is the change in the depth of the shell's Kohn–Sham level without a hole, and its final-state part is the rest, which is negative where the hole is better screened. Satellites, multiplets and vibrations are left out.", "method": "Plane-wave PAW DFT in VASP 6.6.1, in r²SCAN, RPBE and PBEsol, all on that one structure, with a cutoff of 450 eV, real-space projectors, Gaussian smearing of 0.15 eV, a Γ-centred 3×3 mesh, and the Coulomb kernel cut off across the vacuum. The PAW files are Ti_sv, Si_GW, C, N_GW and H. Each energy is the difference of two self-consistent total energies, with and without the hole (ΔSCF). The hole is spherical and has no spin, and the rest of the core is frozen. The runs have no spin. The electron goes to the Fermi level. Our own classical correction, for a charge and its mirror image with the calculated dipole, takes out the repulsion of the hole's periodic images. Charges are Bader's, from critic2, and count the hole's own. They're only a rough guide to a shift, since a hole makes its atom's basin swell, and the border between two atoms of one element moves easily. So a species' gain of Bader electrons overstates what the hole draws from the slab, most of all where its atom is bonded to the surface. A bond here is a distance within about 0.4 Å of the sum of two covalent radii.", "scale": "The calculation gives only differences, so each functional is made to match one measured line of each element, which no shift depends on: N 1s at 405.52 eV in NH3 gas (as given by Jana and Herbert, 2023); C 1s at 290.84 eV in CH4 gas (as given by Wang and Chong, 2025); Ti 2p3/2 at 453.8 eV from the Fermi level in titanium (as given by the X-Ray Data Booklet); Si 2p3/2 at 107.1 eV in SiH4 gas (our estimate from the 107.3 eV that Ozaki et al., 2016 give for Si 2p, which we take for the doublet's centre).", "known_errors": "Our lab check was on faces of metals, clean and with atoms or small molecules. r²SCAN missed 19 measured shifts of the substrate's own top atoms by 0.07 eV on average, or 20% of their mean size (RPBE by 0.06 eV and PBEsol by 0.06 eV), and by 0.1 at most, and had the right sign in 15 of the 15 of 0.2 eV or more. It missed 34 binding energies by 0.20 eV on average, or 0.05% (RPBE by 0.26 eV and PBEsol by 0.27 eV), and by 0.7 at most. In a change of those from one species or surface to another it missed by 0.29 eV, or 23% of the changes' mean size. That met our own marks. It had no case like this one, with such a species on this sort of substrate, so these values' errors may be larger. The scale of Ti is set in a metallic crystal, and carries over to other materials less well. On such scales r²SCAN's binding energies of gases were off from measurements by -0.1 to +0.1 eV for Sn, -1.2 to -0.3 eV for Ti, -1.1 to -0.3 eV for Cr, +0.3 to +0.4 eV for Fe and +0.2 to +0.9 eV for Co (at most 0.3%), and no other element was tested. A distance between such a line and another element's has that error too, and shifts between like compounds should be surer. On the molecules by which we chose the PAW files, r²SCAN's shifts differed on average from those of all-electron PySCF, whose whole core relaxes, by 0.04 eV for N (1%; 8 molecules; 0.02 eV in the final-state part alone), 0.05 eV for C (1%; 10 molecules; 0.03 eV in the final-state part alone), 0.09 eV for Ti (3%; 3 molecules; 0.10 eV in the final-state part alone) and 0.18 eV for Si (7%; 6 molecules; 0.11 eV in the final-state part alone). In tests on Al, Cu or Ru, a line moved by 0.02 eV on average and 0.07 at most with the holes twice as far apart, at the same coverage (6 holes, in PBEsol); by 0.01 eV on average and 0.02 at most with a finer k-mesh (6 holes, in PBEsol); by 0.04 eV on average and 0.14 at most with a cutoff of 600 eV and exact projectors (6 holes, in r²SCAN). At the top of a tall species the holes' distance moved one by 0.11 eV. No thicker slab of a metal was tested. No shift of a surface species from a free molecule was checked against measurements, and such a one also has the error of the face's vacuum level. The lines are for this coverage, and include the field of the species in the other cells. In three PBEsol tests outside metals, a quarter of the coverage moved a line by 0.14 to 0.37 eV, or 14 to 27% of the species' change to the vacuum level. A line also depends on its structure: bonds 0.02 Å shorter moved one molecule's Hf 4f by 0.22 eV.", "substrate": {"about": "Its own lines are of a hole in a supercell of 108 atoms of the bulk crystal, at the slab's calculated lattice. The scales' crystals have lattices of their own, so even a pure metal's line can differ a little from the one that sets its scale.", "binding_energy_eV": {"Ti 2p3/2": {"r²SCAN": 453.35, "RPBE": 453.39, "PBEsol": 453.36}, "Si 2p3/2": {"r²SCAN": 98.97, "RPBE": 99.08, "PBEsol": 99.16}}, "clean_face's_work_function_eV": {"r²SCAN": 3.76, "RPBE": 3.66, "PBEsol": 3.84}, "work_function_with_the_species_in_r²SCAN_eV": 3.5}, "lines": [{"line": "N 1s", "atom": "N1", "which_is": "N in pyridine, bonded to 2 C, and to Si and Ti of the surface", "atoms_like_it_with_itself": 1, "bond_lengths_ang": {"C": [1.4, 1.49], "surface Si": [1.95], "surface Ti": [2.29]}, "height_over_the_clean_face's_outermost_heavy_atom_ang": 1.5, "binding_energy_eV": {"r²SCAN": 398.82, "RPBE": 398.78, "PBEsol": 398.94}, "shifts": [{"from": "free pyridine's N bonded to 2 C", "eV": {"r²SCAN": -2.0, "RPBE": -2.05, "PBEsol": -1.9}, "initial-state_part_in_r²SCAN_eV": 1.16, "final-state_part_in_r²SCAN_eV": -3.16}], "in_r²SCAN": {"bader_charge_without_and_with_the_hole_e": [-1.5, -1.34], "species'_gain_of_bader_electrons_with_the_hole": 0.66, "correction_for_the_hole's_images_already_included_eV": 0.0}}, {"line": "C 1s", "atom": "C2", "which_is": "C in pyridine, bonded to H, C and N, and to Si of the surface", "atoms_like_it_with_itself": 1, "bond_lengths_ang": {"H": [1.1], "C": [1.49], "N": [1.49], "surface Si": [1.97]}, "height_over_the_clean_face's_outermost_heavy_atom_ang": 1.8, "binding_energy_eV": {"r²SCAN": 284.97, "RPBE": 284.95, "PBEsol": 285.04}, "shifts": [{"from": "free pyridine's C bonded to H, N and C", "eV": {"r²SCAN": -2.61, "RPBE": -2.61, "PBEsol": -2.51}, "initial-state_part_in_r²SCAN_eV": 0.2, "final-state_part_in_r²SCAN_eV": -2.81}], "in_r²SCAN": {"bader_charge_without_and_with_the_hole_e": [-0.23, -0.97], "species'_gain_of_bader_electrons_with_the_hole": 0.68, "correction_for_the_hole's_images_already_included_eV": 0.0}}, {"line": "C 1s", "atom": "C3", "which_is": "C in pyridine, bonded to H and 2 C, and to Ti of the surface", "atoms_like_it_with_itself": 1, "bond_lengths_ang": {"H": [1.09], "C": [1.36, 1.49], "surface Ti": [2.53]}, "height_over_the_clean_face's_outermost_heavy_atom_ang": 2.3, "binding_energy_eV": {"r²SCAN": 283.99, "RPBE": 283.96, "PBEsol": 284.08}, "shifts": [{"from": "free pyridine's C bonded to H and 2 C (the one at 290.70 eV in r²SCAN, 1.39 and 1.39 Å from its heavy neighbours)", "eV": {"r²SCAN": -2.96, "RPBE": -3.0, "PBEsol": -2.89}, "initial-state_part_in_r²SCAN_eV": 0.27, "final-state_part_in_r²SCAN_eV": -3.23}], "in_r²SCAN": {"bader_charge_without_and_with_the_hole_e": [-0.27, -1.33], "species'_gain_of_bader_electrons_with_the_hole": 0.87, "correction_for_the_hole's_images_already_included_eV": 0.0}}, {"line": "C 1s", "atom": "C4", "which_is": "C in pyridine, bonded to H, C and N", "atoms_like_it_with_itself": 1, "bond_lengths_ang": {"H": [1.08], "C": [1.36], "N": [1.4]}, "height_over_the_clean_face's_outermost_heavy_atom_ang": 2.6, "binding_energy_eV": {"r²SCAN": 284.82, "RPBE": 284.74, "PBEsol": 284.85}, "shifts": [{"from": "free pyridine's C bonded to H, N and C", "eV": {"r²SCAN": -2.75, "RPBE": -2.81, "PBEsol": -2.7}, "initial-state_part_in_r²SCAN_eV": 0.63, "final-state_part_in_r²SCAN_eV": -3.38}], "in_r²SCAN": {"bader_charge_without_and_with_the_hole_e": [0.31, -0.88], "species'_gain_of_bader_electrons_with_the_hole": 0.97, "correction_for_the_hole's_images_already_included_eV": 0.0}}, {"line": "C 1s", "atom": "C5", "which_is": "C in pyridine, bonded to H and 2 C", "atoms_like_it_with_itself": 1, "bond_lengths_ang": {"H": [1.08], "C": [1.36, 1.43]}, "height_over_the_clean_face's_outermost_heavy_atom_ang": 3.3, "binding_energy_eV": {"r²SCAN": 284.35, "RPBE": 284.28, "PBEsol": 284.36}, "shifts": [{"from": "free pyridine's C bonded to H and 2 C (the one at 290.70 eV in r²SCAN, 1.39 and 1.39 Å from its heavy neighbours)", "eV": {"r²SCAN": -2.59, "RPBE": -2.68, "PBEsol": -2.61}, "initial-state_part_in_r²SCAN_eV": 0.13, "final-state_part_in_r²SCAN_eV": -2.72}], "in_r²SCAN": {"bader_charge_without_and_with_the_hole_e": [0.02, -1.27], "species'_gain_of_bader_electrons_with_the_hole": 0.81, "correction_for_the_hole's_images_already_included_eV": -0.01}}, {"line": "C 1s", "atom": "C6", "which_is": "C in pyridine, bonded to H and 2 C", "atoms_like_it_with_itself": 1, "bond_lengths_ang": {"H": [1.08], "C": [1.36, 1.43]}, "height_over_the_clean_face's_outermost_heavy_atom_ang": 3.0, "binding_energy_eV": {"r²SCAN": 284.35, "RPBE": 284.27, "PBEsol": 284.37}, "shifts": [{"from": "free pyridine's C bonded to H and 2 C (the one at 291.01 eV in r²SCAN, 1.39 and 1.39 Å from its heavy neighbours)", "eV": {"r²SCAN": -2.91, "RPBE": -2.97, "PBEsol": -2.87}, "initial-state_part_in_r²SCAN_eV": 0.39, "final-state_part_in_r²SCAN_eV": -3.3}], "in_r²SCAN": {"bader_charge_without_and_with_the_hole_e": [-0.01, -1.27], "species'_gain_of_bader_electrons_with_the_hole": 0.96, "correction_for_the_hole's_images_already_included_eV": 0.0}}, {"line": "Ti 2p3/2", "atom": "Ti7", "which_is": "surface Ti bonded to 8 Si, and to C of the species", "atoms_like_it_with_itself": 1, "bond_lengths_ang": {"Si": "2.59 to 2.92", "species C": [2.53]}, "height_over_the_clean_face's_outermost_heavy_atom_ang": 0.0, "binding_energy_eV": {"r²SCAN": 453.86, "RPBE": 453.86, "PBEsol": 453.83}, "shifts": [{"from": "the substrate's own line", "eV": {"r²SCAN": 0.51, "RPBE": 0.46, "PBEsol": 0.47}, "initial-state_part_in_r²SCAN_eV": 0.87, "final-state_part_in_r²SCAN_eV": -0.36}], "in_r²SCAN": {"bader_charge_without_and_with_the_hole_e": [1.26, 0.87], "correction_for_the_hole's_images_already_included_eV": 0.0}}, {"line": "Si 2p3/2", "atom": "Si8", "which_is": "surface Si bonded to 2 Si and 4 Ti, and to N of the species", "atoms_like_it_with_itself": 1, "bond_lengths_ang": {"Si": [2.51, 2.56], "Ti": [2.56, 2.64, 2.7, 2.92], "species N": [1.95]}, "height_over_the_clean_face's_outermost_heavy_atom_ang": 0.0, "binding_energy_eV": {"r²SCAN": 99.57, "RPBE": 99.64, "PBEsol": 99.71}, "shifts": [{"from": "the substrate's own line", "eV": {"r²SCAN": 0.6, "RPBE": 0.56, "PBEsol": 0.55}, "initial-state_part_in_r²SCAN_eV": 0.61, "final-state_part_in_r²SCAN_eV": -0.01}], "in_r²SCAN": {"bader_charge_without_and_with_the_hole_e": [0.06, -0.53], "correction_for_the_hole's_images_already_included_eV": 0.0}}, {"line": "Ti 2p3/2", "atom": "Ti9", "which_is": "surface Ti bonded to 8 Si, and to N of the species", "atoms_like_it_with_itself": 1, "bond_lengths_ang": {"Si": "2.57 to 2.92", "species N": [2.29]}, "height_over_the_clean_face's_outermost_heavy_atom_ang": 0.0, "binding_energy_eV": {"r²SCAN": 453.95, "RPBE": 453.94, "PBEsol": 453.91}, "shifts": [{"from": "the substrate's own line", "eV": {"r²SCAN": 0.59, "RPBE": 0.55, "PBEsol": 0.55}, "initial-state_part_in_r²SCAN_eV": 0.92, "final-state_part_in_r²SCAN_eV": -0.33}], "in_r²SCAN": {"bader_charge_without_and_with_the_hole_e": [1.31, 0.91], "correction_for_the_hole's_images_already_included_eV": 0.0}}, {"line": "Si 2p3/2", "atom": "Si10", "which_is": "surface Si bonded to 2 Si and 4 Ti, and to C of the species", "atoms_like_it_with_itself": 1, "bond_lengths_ang": {"Si": [2.53, 2.53], "Ti": [2.62, 2.63, 2.83, 2.92], "species C": [1.97]}, "height_over_the_clean_face's_outermost_heavy_atom_ang": 0.0, "binding_energy_eV": {"r²SCAN": 99.27, "RPBE": 99.35, "PBEsol": 99.43}, "shifts": [{"from": "the substrate's own line", "eV": {"r²SCAN": 0.3, "RPBE": 0.27, "PBEsol": 0.28}, "initial-state_part_in_r²SCAN_eV": 0.27, "final-state_part_in_r²SCAN_eV": 0.03}], "in_r²SCAN": {"bader_charge_without_and_with_the_hole_e": [0.13, -0.59], "correction_for_the_hole's_images_already_included_eV": 0.0}}], "agreement_of_the_functionals": {"shifts_whose_sign_they_agree_on": 10, "shifts_whose_sign_they_disagree_on": 0, "their_mean_span": "0.08 eV, or 5% of the shifts' mean size"}, "clean_face's_top_atoms'_binding_energies_in_r²SCAN_eV": ["Si bonded to 2 Si and 4 Ti, 0.1 Å deep: 99.04", "Ti bonded to 8 Si, 0.1 Å deep: 453.74", "Ti bonded to 10 Si, 2.2 Å deep: 453.35", "Ti bonded to 10 Si, 2.1 Å deep: 453.68", "Si bonded to 2 Si and 5 Ti, 2.2 Å deep: 99.11"], "structure": {"about": "In Å, with z along the outward normal. The atoms with lines are numbered, and the rest of the species and the slab's nearest atoms follow.", "cell_ang": [[12.547, 0.0, 0.0], [-1.763, 12.492, 0.0], [0.0, 0.0, 21.0]], "atoms": ["N1 0.00 0.00 0.00", "C2 0.33 1.43 0.25", "C3 1.72 1.58 0.76", "C4 0.37 -0.84 1.06", "C5 1.50 -0.60 1.78", "C6 2.27 0.57 1.50", "Ti7 2.77 1.59 -1.53", "Si8 0.92 -0.67 -1.59", "Ti9 -1.71 -0.08 -1.52", "Si10 0.03 2.27 -1.51", "H 3.27 0.67 1.90", "H 2.20 2.56 0.73", "H -0.41 1.87 0.93", "H -0.21 -1.75 1.19", "H 1.82 -1.30 2.54", "Si 1.35 -1.83 -3.77", "Si -0.37 3.38 -3.76", "Si -2.50 2.43 -1.62", "Ti 0.49 0.79 -3.64", "Si 3.48 -0.90 -1.62", "Si -1.26 -1.35 -3.71", "Si 2.25 2.89 -3.71", "Si 3.20 0.28 -3.74", "Ti -0.93 4.71 -1.65", "Si 1.78 4.22 -1.59", "Si -2.22 1.26 -3.73", "Ti 1.88 -3.13 -1.64", "Si -0.78 -2.71 -1.61", "Si 4.57 3.56 -1.57", "Si -3.59 -1.99 -1.55", "Si 5.45 1.13 -1.58", "Si -4.41 0.42 -1.58", "Ti 4.99 2.34 -3.77", "Ti -4.00 -0.80 -3.78"]}, "run_times": ["the ground state of a slab in VASP, in PBEsol and then RPBE and then r²SCAN (107 atoms): 3,003 s on 16 vCPUs (AMD EPYC).", "a core hole of a slab in VASP, in PBEsol and then RPBE and then r²SCAN, 10 runs (107 atoms): 2,094 to 7,125 s each on 16 vCPUs (AMD EPYC, Intel Xeon)."]}